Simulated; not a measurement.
{"fragment": "SiHCl2", "formula": "SiHCl2", "covered_by": "iPr-amd*, 2 in the cell, or 1.3 a nm²", "abbreviations": {"iPr-amd": "N,N'-diisopropylacetamidinate, C8H17N2"}, "face": "NiSi(111)", "about": "Part of a network of reactions for the thermal atomic layer deposition of NiSi on itself. The slab was cut from the crystal at rev-vdW-DF2's lattice (a = 5.156, b = 3.364, c = 5.600 Å), and is 8.2 Å thick, with its lowest 57% of atoms held and Ni and Si outermost. In rev-vdW-DF2 it had the lowest surface energy, by only 1 to 3%, of 39 endings of 9 low-index faces that aren't polar, each in its smallest cell, at chemical potentials midway between those of the film's equilibria with its two neighbouring solids. In rev-vdW-DF2's tests of this slab with Cl, CO and an adatom, a finer k-mesh than the energies' moved an energy of adsorption by up to 0.01 eV (0.8%), a wider cell (where the site was the same) by 0.009 eV (0.7%), and more held layers by 0.03 eV (2.3%), where the percentages are of those energies' mean size.", "method": "Plane-wave PAW DFT in our DFT code. rev-vdW-DF2 made the structures and vibrations, from starts that learned potentials proposed, and r²SCAN+rVV10, optB88-vdW and RPBE are single points on those structures. optB88-vdW is close kin to rev-vdW-DF2, so their agreement shows little. RPBE has no dispersion, so it binds large fragments too weakly, to the slab and to each other. A star marks what is adsorbed. Energies are electronic, with no zero-point energy unless they say so. PET-MAD ran with D3 dispersion. The slab is Ni56Si64, with its lowest 68 atoms held, in a cell of 1.54 nm² by 25 Å, with a dipole correction. Its k-mesh is 2×2 shifted for structures and 3×3 shifted for energies, which are extrapolated from a Gaussian smearing of 0.2 eV. Each energy had a search for lower electronic states. rev-vdW-DF2's also tested for a magnet, and the other methods have spin only where it found one. In a bond or a structure the slab's atoms are marked (s) and the layer's (l), and z is from the slab's highest atom under the layer alone. Atoms count as bonded within 1.22 times the sum of their covalent radii plus 0.1 Å, and hollows of different stacking aren't told apart. Wavenumbers are with the slab held still, so by the reduced mass the stretch of a bond to one of its atoms is too low, by up to about half where that atom is much the lighter. The layer is held still too, so the stretch of a heavy atom's bond to one of its light atoms can be several times too low. The layer's copies are spectators, and whatever the equation names is added to them. Every structure has that same count, which stay whole on the slab but are arranged anew, and its energy is taken against the layer alone, as its own search arranged it, which needn't be the lowest way. What is added can squeeze the spectators into the rest of a small cell, which can cost more than on a wide face at this coverage. Only a metal atom that is added, bare or in a complex, may bond to spectators, and not if one of its ligands is their like. Any other bond to one counts as another species, and so as another step. Whether such a layer would form, or last at a process's temperature, isn't tested here.", "the_layer_alone_in_rev-vdW-DF2": {"copies_by_their_bonds": {"N to 1 Ni; N to 1 Si": 2}}, "known_errors": ["Against 9 binding energies of H, O and small molecules on Ru, Rh and Ir, derived from measurements, the mean absolute error was 0.33 eV (29% of the mean size) in rev-vdW-DF2, 0.49 (43%) in r²SCAN+rVV10, 0.33 (29%) in optB88-vdW and 0.29 (25%) in RPBE. In rev-vdW-DF2, all of them were too strong. RPBE's error is mostly that of NH₃ and two alkanes, which it binds too weakly or not at all. In rev-vdW-DF2, 7 differences between them of over 0.2 eV (0.61 on average) were 25% off, and 100% had the right sign. So rev-vdW-DF2 missed our pass mark (0.2 eV and 25%, with differences under 50% off and 85% right in sign). Trends between faces are barely tested. No measured case had a halogen, a precursor or a large ligand, or was on Mo or a compound.", "That check is of clean faces. Among spectators only two values were checked, water's binding among O on Ru and CO's barrier to burning among O on Rh (with 0.44 of a layer, against the measured 0.5), and the mean absolute error was 0.18 eV (20% of the mean size) in rev-vdW-DF2, 0.33 (37%) in r²SCAN+rVV10, 0.18 (21%) in optB88-vdW and 0.27 (30%) in RPBE. These are too few for a pass.", "A lower arrangement may exist. A fragment that is no step's reactant has seldom had such a start.", "Of 161 random states and tops on covered faces, a search twice as long from another seed found one lower by over 0.1 eV for 29 (18%), by 1.12 eV at most, and only a higher one for 25. It found one for 1 of the 2 that had none.", "In 14 random cases with no spin in the narrower cells, VASP's r²SCAN+rVV10 gave the saddles' heights over their two ends within 0.008 eV of this program's on average (1.0% of their mean size), and 0.04 eV at worst."], "search": "The learned potential PET-MAD relaxed 64 starts, and then 32 changes to the lowest. Some were set aside, as it broke up (6 starts); a spectator broke up (1 start). Another learned potential relaxed the lowest again. DFT relaxed 3 of the proposed structures.", "reaction": "2 HCl(g) + SiH4(g) → SiHCl2* + 2.5 H2(g)", "its_energy_eV": {"covered": {"rev-vdW-DF2": -2.6, "r²SCAN+rVV10": -2.8, "optB88-vdW": -2.76, "RPBE": -1.24, "range": "1.56 eV, 66% of their mean size (0.20 eV without RPBE)", "signs": "agree"}, "clean": {"rev-vdW-DF2": -2.65, "r²SCAN+rVV10": -2.81, "optB88-vdW": -2.76, "RPBE": -1.89}}, "rise_from_the_clean_face_eV": {"rev-vdW-DF2": 0.06, "r²SCAN+rVV10": 0.01, "optB88-vdW": 0.0, "RPBE": 0.65, "range": "0.65 eV, 361% of their mean size (0.06 eV without RPBE)", "signs": "too near zero to tell"}, "in_rev-vdW-DF2": {"bonded": "Si to 1 Si", "bonded_on_the_clean_face": "Si to 1 Si", "bonds_to_the_slab_Å": {"Si2–Si(s)": [2.36]}, "own_bonds_Å": {"Cl1–Si2": 2.1, "Si2–H3": 1.49, "Si2–Cl4": 2.1}, "bader_charge_e": -0.35, "bader_charges_e": {"Cl1": -0.75, "Si2": 1.79, "H3": -0.63, "Cl4": -0.76}, "work_function_eV": {"the_layer_alone": 3.34, "with_it": 3.59}, "wavenumbers_cm-1": "56 60 84 101 112 191 279 468 490 706 761 2125", "to_the_nearest_spectators_Å": ["Si2–H(l) 2.89", "Cl1–H(l) 2.92"], "structure_Å": "Cl1 0.00 0.00 2.67; Si2 -0.30 -2.04 2.27; H3 -1.39 -2.47 3.19; Cl4 1.41 -2.96 3.07; Si(s) -0.47 -2.49 -0.03; H(l) -2.92 -0.83 2.34; H(l) 2.14 1.79 3.52"}, "notes": ["Some of the clean face's values are from a cell of another width."], "run_times": ["a search for a fragment's layers with the learned potential PET-MAD (228 atoms): 4,192 s on 16 vCPUs (AMD EPYC).", "anneals by molecular dynamics, and relaxations with a learned potential, and not DFT (174 atoms): 88 s on one shared H100.", "relaxations with a learned potential, and not DFT, 2 runs (174 to 178 atoms): 2 s each on one shared H100.", "rev-vdW-DF2 relaxation of a slab in our DFT code, 7 runs (174 to 178 atoms): 232 to 700 s each on 16 vCPUs (AMD EPYC, Intel Xeon).", "rev-vdW-DF2 single point on a slab in our DFT code, with a search for lower electronic states, 4 runs (174 to 178 atoms): 63 to 1,971 s each on 16 vCPUs (AMD EPYC, Intel Xeon).", "a search for a fragment's poses with the learned potential PET-MAD (124 atoms): 764 s on 16 vCPUs (Intel Xeon).", "a search for a fragment's poses among spectators with the learned potential PET-MAD (178 atoms): 821 s on 16 vCPUs (AMD EPYC).", "r²SCAN+rVV10 single point on a slab in our DFT code, with a search for lower electronic states, 2 runs (174 to 178 atoms): 299 to 607 s each on 16 vCPUs (AMD EPYC, Intel Xeon).", "optB88-vdW single point on a slab in our DFT code, with a search for lower electronic states, 2 runs (174 to 178 atoms): 100 to 195 s each on 16 vCPUs (AMD EPYC).", "RPBE single point on a slab in our DFT code, with a search for lower electronic states, 2 runs (174 to 178 atoms): 66 to 218 s each on 16 vCPUs (AMD EPYC, Intel Xeon).", "rev-vdW-DF2 force constants of an adsorbate by finite differences in our DFT code (178 atoms): 659 s on 16 vCPUs (AMD EPYC)."]}